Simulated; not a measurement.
{"step": "the O vacancy + H₂ → 2 H on its cations", "site": "a vacancy of O", "place": "0.0 Å into the bixbyite In₂O₃ from interface 1, bixbyite In₂O₃(001) under amorphous Al₂O₃", "stack": "amorphous Al₂O₃ on bixbyite In₂O₃(001)", "series": ["the reactions of one O vacancy (at O172, a vacancy of O) in a stack of amorphous Al₂O₃ on bixbyite In₂O₃(001), by the reagent", "the step the O vacancy + H₂ → 2 H on its cations, at the O vacancy of bixbyite In₂O₃ in a stack of amorphous Al₂O₃ on bixbyite In₂O₃(001), by its depth at interface 1, bixbyite In₂O₃(001) under amorphous Al₂O₃"], "model": "The clean cell has 230 atoms and is 10.2 × 10.2 Å in the plane. It repeats 15 Å of bixbyite In₂O₃ and 12 Å of amorphous Al₂O₃, with no vacuum. The periodic stack has 15 Å of bixbyite In₂O₃(001), at its own lattice, and 12 Å of amorphous Al₂O₃, with two abrupt interfaces and no hydrogen. The glass was melted and quenched between the crystal's faces, with springs to keep the crystal whole, on the learned potential NEP89, and then annealed on the learned potential PET-MAD, while a restraint kept the layers from polarising along the normal. This one was chosen from 8 that r²SCAN relaxed, by their energies, gaps, built-in fields and odd coordinations. r²SCAN aged it by keeping whichever of 140 local disturbances lowered it, and relaxed its atoms and its period. It is one model of many possible local structures. The disorder of so small a cell leaves a built-in field of about 0.5 V/nm in the film, in HSE06, which shifts its levels with depth.", "method": "Plane-wave PAW DFT in our DFT code, with waves that fade out about a cutoff of 510 eV and end at 561, the one k-point (¼, ¼, ¼) and 0.01 eV of Gaussian smearing. A model of springs sketched routes for this step, with its possible partners and the sides from which they meet. A learned potential followed those, and proposed 2 routes. The meta-GGA r²SCAN took a single point at each one's top, and relaxed the ends of each, with all atoms free in a fixed lattice. It ran a climbing-image nudged elastic band of five inner images on 1 of them. The screened hybrid HSE06 then relaxed that route's ends and band again. The values in the double range-separated hybrid HISS are single points on HSE06's structures. The values in r²SCAN+rVV10 and the GGA RPBE are single points on r²SCAN's structures. The periodic images of each stage's fitted dipole are removed by this study's own model of layered dielectrics. Every functional's start, top and end were solved with a search for lower electronic states. This is one step at one site of one model, and another mechanism can be lower. The energies have no vibrations, tunnelling or temperature.", "known_errors": "Against 10 measured activation energies of H₂'s reaction with dangling bonds and of the H's loss, with zero-point terms, HSE06 was 0.35 eV off on average (16% of their size). That missed our marks, but beat predicting no change between like cases. The others' mean misses were: HISS 0.36 eV (17%), r²SCAN 0.39 eV (18%). At the Si and Ge of a channel, its barriers counted from H₂ in the gas were on average 0.33 eV too low (21%), and its energies to free an H atom 0.48 eV too high (18%). Some of the measured barriers count from H₂ dissolved in the oxide, which could move that first error by 0.1 eV (6%) either way. Those are all in Si, SiGe, SiC or SiO₂, and no other material's, passivant's or step's energy was checked. In 162 cases drawn at random, a wider search from another seed found a top over 0.1 eV lower in r²SCAN for 11, by up to 1.05 eV (65% of its barrier). In 124 cases, VASP's r²SCAN barrier on the same structures differed by 0.01 eV on average (0.9%). A site alone was relaxed once from the clean stack's structure, with no search for lower forms. ", "conventions": "The reaction energy is the end's less the start's. Each is this route's own local minimum, with the reactants or the products side by side, and their lowest form can lie well under it. Atoms keep their numbers in the clean stack, but for added ones and the site's own H, which follow those, and z runs across the layers. Each near atom is given in one periodic image, so a bond may cross the cell's edge. An IAO charge is an atom's charge in our DFT code's intrinsic atomic orbitals.", "bonds_in_HSE06": {"broken": ["In48–Al151", "H231–H232"], "formed": ["In44–H232", "In48–H231", "In48–H232", "Al151–H231"]}, "barrier_eV": {"HSE06": 0.89, "HISS": 0.93, "r²SCAN": 0.82, "r²SCAN+rVV10": 0.84, "RPBE": 0.91}, "reverse_barrier_eV": {"HSE06": 0.99, "HISS": 1.17, "r²SCAN": 0.95, "r²SCAN+rVV10": 0.95, "RPBE": 0.76}, "reaction_energy_eV": {"HSE06": -0.1, "HISS": -0.24, "r²SCAN": -0.13, "r²SCAN+rVV10": -0.11, "RPBE": 0.15}, "eV over the neutral site alone and H₂ in the gas": {"start": {"HSE06": 0.31, "HISS": 0.23, "r²SCAN": 0.27, "r²SCAN+rVV10": 0.16, "RPBE": 0.65}, "top": {"HSE06": 1.19, "HISS": 1.16, "r²SCAN": 1.09, "r²SCAN+rVV10": 1.0, "RPBE": 1.56}, "end": {"HSE06": 0.2, "HISS": -0.01, "r²SCAN": 0.14, "r²SCAN+rVV10": 0.05, "RPBE": 0.79}}, "agreement_of_the_functionals": {"spread_of_the_barrier": "0.11 eV, or 12% of HSE06's barrier", "all_give_the_reaction_energy_one_sign": false}, "paths": {"HSE06": {"distance_along_it_angstrom": [0.0, 0.78, 1.39, 2.25, 3.06, 3.86, 4.57], "uncorrected_energy_eV": [0.0, 0.08, 0.31, 0.88, 0.24, 0.04, -0.11], "lengths_angstrom": {"In44–H232": [2.65, 2.41, 2.2, 1.86, 1.73, 1.77, 1.86], "In48–Al151": [2.71, 2.71, 2.72, 2.84, 3.07, 3.1, 3.08], "In48–H231": [2.99, 2.68, 2.42, 2.01, 1.81, 1.85, 1.91], "In48–H232": [3.71, 3.4, 3.11, 2.87, 2.94, 2.35, 1.99], "Al151–H231": [2.68, 2.63, 2.45, 2.0, 1.65, 1.62, 1.62], "H231–H232": [0.75, 0.76, 0.77, 1.06, 1.86, 2.03, 2.25]}}, "r²SCAN": {"distance_along_it_angstrom": [0.0, 0.69, 1.4, 2.21, 3.04, 3.7, 4.53], "uncorrected_energy_eV": [0.0, 0.07, 0.34, 0.82, 0.25, 0.07, -0.14], "lengths_angstrom": {"In44–H232": [2.66, 2.44, 2.18, 1.86, 1.73, 1.76, 1.86], "In48–Al151": [2.7, 2.7, 2.71, 2.83, 3.07, 3.09, 3.06], "In48–H231": [2.99, 2.7, 2.39, 2.01, 1.82, 1.84, 1.92], "In48–H232": [3.71, 3.43, 3.1, 2.88, 2.92, 2.42, 1.97], "Al151–H231": [2.67, 2.63, 2.41, 1.97, 1.63, 1.61, 1.62], "H231–H232": [0.75, 0.76, 0.77, 1.07, 1.88, 2.01, 2.26]}}}, "hydrogen's_vibrations_in_r²SCAN": {"moving_atoms_with_all_others_held": ["H231", "H232"], "harmonic_modes_per_cm": {"start": [251, 336, 463, 468, 602, 4226], "top": ["632i", 578, 726, 1002, 1246, 1421], "end": [514, 648, 844, 971, 1548, 1883], "H₂ in the gas": [4437]}, "zero_point_energy_to_add_eV": {"barrier": {"H": -0.085, "D": -0.06}, "top_over_H₂_in_the_gas": {"H": 0.03, "D": 0.02}, "reverse_barrier": {"H": -0.089, "D": -0.063}, "reaction_energy": {"H": 0.004, "D": 0.003}}}, "rates": {"about": "Estimates as (kT/h) exp(−barrier/kT), with any zero-point term above, and with no entropy or tunnelling. They are for atoms that already lie as at that end, so the supply of a reactant isn't in them. A barrier under 0.15 eV has none, nor has a path with no top between its ends, or an end that is held or that lies over a dip. The isotope ratio is from the harmonic partition functions of the modes above. An error of 0.1 eV is a factor of 18 at 125 °C, and of 6 at 400 °C.", "forward at 125 °C": {"log10_per_second": {"HSE06": 2.7, "HISS": 2.2, "r²SCAN": 3.6, "r²SCAN+rVV10": 3.4, "RPBE": 2.5}, "spread_in_decades": 1.4, "rate_over_that_with_D_for_every_moving_H": 3.5}, "forward at 400 °C": {"log10_per_second": {"HSE06": 7.1, "HISS": 6.8, "r²SCAN": 7.6, "r²SCAN+rVV10": 7.5, "RPBE": 7.0}, "spread_in_decades": 0.8, "rate_over_that_with_D_for_every_moving_H": 2.5}, "reverse at 125 °C": {"log10_per_second": {"HSE06": 1.5, "HISS": -0.8, "r²SCAN": 2.0, "r²SCAN+rVV10": 2.0, "RPBE": 4.4}, "spread_in_decades": 5.2, "rate_over_that_with_D_for_every_moving_H": 2.3}, "reverse at 400 °C": {"log10_per_second": {"HSE06": 6.4, "HISS": 5.1, "r²SCAN": 6.7, "r²SCAN+rVV10": 6.7, "RPBE": 8.1}, "spread_in_decades": 3.0, "rate_over_that_with_D_for_every_moving_H": 1.8}}, "electrons_in_HSE06": {"gap of bixbyite In₂O₃, eV": 2.6, "start": {"iao_charges": {"H231": 0.0, "H232": 0.04, "Al151": 1.05, "In48": 0.74, "In44": 1.25}, "localised orbitals over the valence edge of bixbyite In₂O₃": [{"eV": 1.2, "spin": "both", "filling": 1.0, "largest_shares": {"In48": 0.3, "Al151": 0.17, "O97": 0.09, "O206": 0.08}}]}, "top": {"iao_charges": {"H231": 0.0, "H232": -0.16, "Al151": 1.13, "In48": 0.94, "In44": 1.13}, "localised orbitals over the valence edge of bixbyite In₂O₃": [{"eV": 1.55, "spin": "both", "filling": 1.0, "largest_shares": {"H232": 0.23, "H231": 0.14, "In48": 0.12, "Al151": 0.08}}]}, "end": {"iao_charges": {"H231": -0.22, "H232": -0.24, "Al151": 1.22, "In48": 1.11, "In44": 1.17}, "localised orbitals over the valence edge of bixbyite In₂O₃": [{"eV": 0.23, "spin": "both", "filling": 1.0, "largest_shares": {"H232": 0.29, "O102": 0.14, "H231": 0.09, "O227": 0.05}}, {"eV": 4.79, "spin": "both", "filling": 0.0, "largest_shares": {"In48": 0.08, "H231": 0.04, "In44": 0.04, "O97": 0.04}}]}}, "ends_in_HSE06": {"start": [{"atom": "H231", "bonds_angstrom": {"H232": 0.75}}, {"atom": "H232", "bonds_angstrom": {"H231": 0.75}}, {"atom": "Al151", "bonds_angstrom": {"O190": 1.732, "O115": 1.74, "O193": 1.747, "In48": 2.711}, "bond_angles_degrees": [93.4, 96.4, 105.1, 108.9, 109.3, 141.2]}, {"atom": "In48", "bonds_angstrom": {"O100": 2.124, "O114": 2.299, "O97": 2.314, "O206": 2.398, "Al151": 2.711}}, {"atom": "In44", "bonds_angstrom": {"O227": 2.071, "O102": 2.071, "O216": 2.129, "O99": 2.14, "O88": 2.247}}], "end": [{"atom": "H231", "bonds_angstrom": {"Al151": 1.622, "In48": 1.914}, "bond_angles_degrees": [120.9]}, {"atom": "H232", "bonds_angstrom": {"In44": 1.858, "In48": 1.986}, "bond_angles_degrees": [177.5]}, {"atom": "Al151", "bonds_angstrom": {"H231": 1.622, "O115": 1.71, "O193": 1.723, "O190": 1.727}, "bond_angles_degrees": [98.1, 106.8, 108.4, 110.5, 116.1, 117.2]}, {"atom": "In48", "bonds_angstrom": {"H231": 1.914, "H232": 1.986, "O100": 2.083, "O97": 2.136, "O114": 2.262, "O206": 2.28}}, {"atom": "In44", "bonds_angstrom": {"H232": 1.858, "O227": 2.147, "O216": 2.156, "O102": 2.166, "O99": 2.22, "O88": 2.293}}]}, "near_atoms_in_HSE06_angstrom": {"start": {"H232": [0.26, -0.71, 1.1], "H231": [-0.18, -0.13, 0.9], "In44": [1.36, -0.59, -1.31], "O227": [2.51, 0.74, -0.22], "O102": [-0.31, -1.29, -2.32], "Al151": [0.14, 2.51, 1.24], "O216": [1.79, -2.09, 0.14], "In48": [-1.66, 1.92, -0.7], "O117": [-2.3, -1.88, 0.2], "O115": [1.07, 1.76, 2.5], "Al156": [-2.82, -0.9, 1.65], "O206": [-3.35, 0.65, 0.44], "O190": [1.31, 3.24, 0.19], "O224": [2.56, -0.59, 2.28], "O180": [-1.56, -1.99, 2.6], "O88": [1.97, 0.9, -2.88], "O100": [-2.65, 0.97, -2.32], "Al121": [-1.36, -3.22, 1.27], "Al161": [1.36, 0.17, 3.45], "Al140": [3.54, -0.14, 0.88], "O217": [-0.33, -0.07, 3.92], "O99": [2.51, -1.93, -2.53], "O97": [-0.7, 3.29, -2.3], "Al127": [1.57, -3.48, 1.17], "O199": [-3.07, 0.33, 2.98], "O193": [-0.86, 3.76, 1.94], "O114": [-3.22, 3.36, 0.19], "Al130": [2.84, 3.93, 0.74], "Al143": [-4.39, 2.1, 1.1], "Al134": [2.02, 2.79, 3.69], "Al147": [-2.59, 4.16, 1.88], "O176": [2.85, 4.01, 2.51], "O110": [0.52, 3.77, 4.39], "Al138": [-0.43, 5.05, 3.41]}, "top, those over 0.1 Å from the start": {"H232": [0.0, 0.0, 0.0], "H231": [-0.41, 0.96, 0.13], "In44": [1.28, -0.6, -1.2], "O227": [2.62, 0.75, -0.22], "O102": [-0.33, -1.38, -2.42], "In48": [-1.83, 2.09, -0.75], "O180": [-1.47, -1.93, 2.56]}, "end, those over 0.1 Å from the start": {"H232": [-0.24, 0.64, -1.03], "H231": [-0.97, 1.6, 0.87], "In44": [1.19, -0.53, -1.28], "O102": [-0.36, -1.48, -2.46], "Al151": [0.19, 2.59, 1.42], "In48": [-1.77, 1.88, -0.85], "O115": [1.15, 1.79, 2.58], "O206": [-3.31, 0.7, 0.35], "O100": [-2.72, 0.9, -2.42], "O97": [-0.77, 3.22, -2.18], "O193": [-0.83, 3.86, 1.98]}}, "run_times": ["r²SCAN relaxation in our DFT code (230 atoms): 73 s on 16 vCPUs (AMD EPYC).", "r²SCAN single point with a search for lower states in our DFT code, 5 runs (229 to 231 atoms): 100 to 273 s each on 16 vCPUs (AMD EPYC, Intel Xeon).", "sketches of the reaction's routes from a model of springs: 5 s on 2 vCPUs (AMD EPYC).", "searches for saddles and their ends with a learned potential, and not DFT (231 atoms): 27 s on one shared H100.", "r²SCAN single point in our DFT code, 2 runs (231 atoms): 40 to 42 s each on 16 vCPUs (AMD EPYC).", "r²SCAN relaxation of a reaction's end in our DFT code, 5 runs (229 to 231 atoms): 61 to 226 s each on 16 vCPUs (AMD EPYC).", "r²SCAN elastic band in our DFT code (231 atoms): 865 s on 16 vCPUs (AMD EPYC).", "HSE06 relaxation in our DFT code (230 atoms): 186 s on 16 vCPUs (AMD EPYC).", "HSE06 single point with a search for lower states in our DFT code (230 atoms): 371 s on 32 vCPUs (AMD EPYC).", "HSE06 relaxation of a reaction's end in our DFT code, 3 runs (229 to 231 atoms): 19 to 20 s each on one H200.", "HSE06 elastic band in our DFT code (231 atoms): 96 s on one H200.", "HSE06 single point with a search for lower states in our DFT code, 4 runs (229 to 231 atoms): 30 to 40 s each on one H200.", "HISS single point with a search for lower states in our DFT code, 4 runs (229 to 231 atoms): 48 to 67 s each on one H200.", "HISS single point with a search for lower states in our DFT code (230 atoms): 462 s on 32 vCPUs (AMD EPYC).", "RPBE single point with a search for lower states in our DFT code, 5 runs (229 to 231 atoms): 105 to 122 s each on 16 vCPUs (AMD EPYC).", "r²SCAN+rVV10 single point with a search for lower states in our DFT code, 5 runs (229 to 231 atoms): 134 to 155 s each on 16 vCPUs (AMD EPYC, Intel Xeon).", "r²SCAN displacements of hydrogen in our DFT code, 3 runs (231 atoms): 290 to 368 s each on 16 vCPUs (AMD EPYC, Intel Xeon)."]}